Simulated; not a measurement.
{"formula": "FeVO4", "space_group": "P2/c", "property": "effective masses", "method": {"name": "r²SCAN+U without spin–orbit coupling or phonons, as the bare bands' conductivity masses, averaged over each edge's carriers at 300 K", "program": "The DFT code and BoltzTraP2 26.3.1"}, "notes": ["A carrier's mass is the harmonic mean over directions.", "The distance to the next band is the least at one k-point, among the states within 0.1 eV of the edge.", "The moments are held in their order, which a real crystal may have lost at 300 K. Another order, even of nearly the same energy, can halve or double a heavy mass.", "These masses can depend strongly on the U, and with the same U two codes differed by a quarter in one of our tests. Real carriers in such a crystal may hop as small polarons, which are left out.", "The remaining notes are on the crystal's structure and ground state.", "In our tests on oxides, the gap in r²SCAN with a U missed measured ones by 0.5 eV on average, and was about as often too wide as too narrow.", "r²SCAN+U can choose the wrong magnetic order, or give one to a crystal that really has none."], "caution": "Some of these results are doubtful; see the notes after them.", "values": {"electron_mass_mₑ": 4.0, "electron_masses_by_direction_mₑ": {"at 4° from the normal to the ab plane": 2.0, "along b": 5.9, "at 4° from a": 12}, "electron_density_of_states_mass_mₑ": 4.4, "effective_density_of_conduction_states_at_300_K_per_cm3": 2.3e+20, "distance_to_the_next_conduction_band_of_its_spin_eV": 0.04, "hole_mass_mₑ": 1.9, "hole_masses_by_direction_mₑ": {"at 32° from the normal to the bc plane": 1.1, "at 32° from c": 2.4, "along b": 3.4}, "hole_density_of_states_mass_mₑ": 3.0, "effective_density_of_valence_states_at_300_K_per_cm3": 1.3e+20, "distance_to_the_next_valence_band_of_its_spin_eV": 0.16}, "structure": {"cell": {"a": 4.504, "b": 5.512, "c": 4.796, "beta": 90.55}, "sites": [["Fe", "2e", 0, 0.1818, 0.25], ["V", "2f", 0.5, 0.6808, 0.25], ["O", "4g", 0.242, 0.124, 0.597], ["O", "4g", 0.28, 0.389, 0.0636]], "relaxed_in": "r²SCAN+U (U = 2.5 eV on Fe and 1 eV on V)", "starting_structure": "a calculated one from the Open Quantum Materials Database"}, "ground_state": {"method": "r²SCAN+U", "program": "dft", "energy_above_hull_meV_per_atom": 31, "magnetic_order": "antiferromagnetic"}, "notes_on_the_results": {"notes": ["The magnetic cell is twice as large as the crystal's primitive cell. That folds the bands, so the next band can be the same one, brought from another wavevector.", "The remaining notes are on the crystal's structure and ground state.", "Another structure of this formula, a measured one (COD 1525160) in space group P-1, lies 30 meV per atom below the crystal."], "on_the_method": {"known_error": "We have no test on magnets or on bands as narrow as its electrons', whose masses depend strongly on the functional and the U, and whose real carriers often hop as small polarons."}}, "run_times": {"this_property": ["r²SCAN+U single point with band energies, 6 runs (24 atoms, 168 k-points, spin-polarised): from 16 s (bands at 1 k-point) to 58 s (bands at 320 k-points) on 16 vCPUs (AMD EPYC), summing to 4.1 min.", "BoltzTraP2, band interpolation and Boltzmann transport (24 atoms, 22 bands, 591 irreducible k-points): 11 s on 4 vCPUs (Intel Xeon).", "Together these used 66 vCPU-minutes."]}}